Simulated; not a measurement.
{"material": "NbS on AlGaSb₂(110)", "family": "metallic compounds on III–V and II–VI semiconductors", "design": {"semiconductor": "AlGaSb2", "face": "(110)", "contact": "NbS"}, "name": "NbS on AlGaSb₂(110)", "semiconductor": "AlGaSb2", "semiconductor_face": "(110)", "contact": "NbS", "contact_structure": "relaxed from COD 1539266", "contact_space_group": "P6_3/mmc", "spin": "none, so any magnetic order is left out", "terminating_element": null, "segregated_element": null, "method": "Periodic cells of alternating semiconductor and contact, each with two interfaces and its own orientation of the contact, which takes the strain. The learned potential PET-MAD chose each cell's endings and arrangement. Our DFT code then relaxed all but the semiconductor's middle in r²SCAN (PAW, 480 eV). A barrier joins r²SCAN's Fermi level to the bulk's HSE06 band edges through the electrostatic potential in that middle, with spin–orbit coupling in the valence edge. It and the interface energy are means of the cell's two interfaces. The interface energy is against the bulk semiconductor and the strained contact, whose strain energy is the learned potential's, at the chemical potentials given, which are in the middle of any range that is left free, and against the pure element for any added atoms. That with no reservoir has each cell at the potentials that favour it least, of those that the two crystals allow with the difference between the two mixed elements held as given. A relaxation has settled once its forces are under 0.12 eV/Å and the next step promises under 0.03 eV, or once they are under 0.35 eV/Å and two steps have gained under 0.03 eV.", "check_against_measurements": {"summary": "This method failed its comparison with measurements on such contacts. Against 47 published barriers of cleanly laid contacts on III–V crystals, nearly all pure metals and two on an antimony-covered face, it was 0.30 eV off (root mean square), and 0.19 eV too low on average. The difference between two contacts on one crystal was 0.22 eV off, which is worse than the 0.17 eV of predicting none, though the difference between two semiconductors under one metal did beat that. These compounds, the ordered alloys and interface energies are unchecked. So these values are this method's, and aren't known to be a real contact's.", "properties": {}}, "notes": ["every interface is clean and at 0 K; the search lets the outer 3 to 4 Å of each crystal mix, which for a reactive metal can take up most or all of the contact, as that may be only 11 Å thick", "the search is short and can miss the lowest arrangement, and the barriers have no image lowering or band bending", "the k-mesh is shifted to leave out the zone's centre, so states at a band's very edge aren't sampled; a negative barrier means that the Fermi level lies in the band, and its size is rough", "VASP supplied the band edges' small steps from the k-mesh to the true extrema, and the spin–orbit shift", "the two mixed elements' chemical potentials differ as the energies of formation of AlSb and GaSb do, or as nearly as the contact allows", "AlGaSb₂ is an ordered crystal, which stands for the alloy with equal parts", "a parent compound's calculated gap is 0.2 to 0.4 eV too narrow, so this crystal's is probably narrower than the real alloy's"], "caution": "Some of these results are doubtful; see the notes after them.", "electron_barrier_eV": 0.78, "hole_barrier_eV": 0.06, "hse06_band_gap_eV": 0.85, "interface_energy_J_per_m2": 0.08, "interface_energy_with_no_reservoir_J_per_m2": 1.06, "values_are": "means over the cells", "cells_without_a_result": 0, "barrier_standard_error_eV": 0.17, "barrier_standard_error_is": "from the difference between a cell's two interfaces", "chemical_potentials_against_the_elements_eV": {"Al": -0.3, "Ga": -0.23, "Sb": -0.23, "Nb": -1.07, "S": -1.07}, "cells": [{"contact_face": "(0001)", "contact_strains_percent": [5.0, -1.4], "area_angstrom2": 107.2, "formula": "Al25Ga24Nb55S66Sb45", "electron_barrier_eV": 0.8, "hole_barrier_eV": 0.05, "interface_energy_J_per_m2": -0.09, "rough_electron_barriers_at_the_semiconductors_upper_and_lower_faces_from_the_field_in_its_middle_eV": [0.62, 0.98], "k_mesh": [4, 2, 1], "largest_force_eV_per_angstrom": 0.086, "relaxation_settled": true, "thickest_mixed_layer_angstrom": 0.0, "contact_atoms": 121, "contact_atoms_over_3.6_angstrom_from_the_semiconductors": 101, "structure_from_the_learned_potential": {"lattice_angstrom": [[8.716, 0.0, 0.0], [0.0, 12.304, 0.0], [-3.717, 1.234, 45.149]], "species": ["S", "S", "S", "S", "S", "S", "S", "S", "S", "S", "S", "Nb", "Nb", "Nb", "Nb", "Nb", "Nb", "Nb", "Nb", "Nb", "Nb", "Nb", "S", "S", "S", "S", "S", "S", "S", "S", "S", "S", "S", "Al", "Sb", "Sb", "Sb", "Sb", "Ga", "Ga", "Ga", "Ga", "Al", "Al", "Al", "Al", "Sb", "Sb", "Sb", "Sb", "Sb", "Sb", "Sb", "Sb", "Ga", "Ga", "Ga", "Ga", "Sb", "Al", "Sb", "Al", "Sb", "Al", "Sb", "Al", "Ga", "Sb", "Ga", "Sb", "Ga", "Sb", "Ga", "Sb", "Sb", "Al", "Sb", "Al", "Sb", "Al", "Sb", "Al", "Ga", "Sb", "Ga", "Sb", "Ga", "Sb", "Ga", "Sb", "Sb", "Al", "Sb", "Al", "Sb", "Al", "Sb", "Al", "Ga", "Sb", "Ga", "Sb", "Ga", "Sb", "Ga", "Sb", "Al", "Sb", "Al", "Sb", "Sb", "Al", "Sb", "Al", "Sb", "Ga", "Sb", "Sb", "Ga", "Ga", "Sb", "Sb", "Ga", "Al", "Al", "Al", "Al", "S", "S", "S", "S", "S", "S", "S", "S", "S", "S", "S", "Nb", "Nb", "Nb", "Nb", "Nb", "Nb", "Nb", "Nb", "Nb", "Nb", "Nb", "S", "S", "S", "S", "S", "S", "S", "S", "S", "S", "S", "Nb", "Nb", "Nb", "Nb", "Nb", "Nb", "Nb", "Nb", "Nb", "Nb", "Nb", "S", "S", "S", "S", "S", "S", "S", "S", "S", "S", "S", "Nb", "Nb", "Nb", "Nb", "Nb", "Nb", "Nb", "Nb", "Nb", "Nb", "Nb", "S", "S", "S", "S", "S", "S", "S", "S", "S", "S", "S", "Nb", "Nb", "Nb", "Nb", "Nb", "Nb", "Nb", "Nb", "Nb", "Nb", "Nb"], "cartesian_positions_angstrom": [[4.97, 3.053, -18.927], [0.226, 7.582, -18.943], [6.598, 9.818, -18.866], [1.831, 1.991, -18.68], [2.607, 5.327, -18.879], [4.22, 12.069, -18.761], [1.073, 11.027, -18.582], [7.447, 0.937, -18.604], [3.412, 8.775, -18.609], [8.147, 4.225, -18.582], [5.785, 6.453, -18.555], [4.395, 4.687, -17.155], [6.558, 2.753, -17.026], [5.502, 8.623, -17.01], [3.107, 10.782, -16.965], [1.864, 7.112, -17.125], [5.985, 11.536, -17.055], [0.8, 0.646, -16.911], [8.362, 9.271, -17.1], [3.723, 1.706, -16.978], [7.886, 6.355, -17.011], [1.527, 3.941, -17.006], [3.988, 6.859, -15.81], [8.7, 2.479, -15.608], [8.034, 11.326, -15.681], [5.617, 1.178, -15.506], [1.657, 9.091, -15.703], [2.528, 0.211, -15.34], [6.365, 4.69, -15.554], [7.191, 8.011, -15.391], [0.866, 5.726, -15.401], [4.833, 10.227, -15.328], [3.225, 3.498, -15.306], [4.488, 5.211, -14.222], [2.227, 7.857, -12.268], [6.549, 1.723, -12.221], [2.166, 1.712, -12.215], [6.499, 7.847, -12.194], [4.349, 6.23, -11.921], [0.021, 6.641, -11.538], [4.36, 0.463, -11.458], [8.709, 0.442, -11.442], [2.198, 9.158, -9.946], [2.192, 3.066, -9.895], [6.528, 9.188, -9.898], [6.534, 3.065, -9.892], [8.722, 4.618, -9.808], [4.364, 4.621, -9.808], [4.357, 10.748, -9.769], [0.011, 10.718, -9.767], [2.179, 1.569, -7.65], [2.18, 7.721, -7.656], [6.547, 1.564, -7.648], [6.539, 7.708, -7.642], [4.353, 6.162, -7.642], [0.005, 6.163, -7.631], [0.007, 12.314, -7.622], [4.358, 12.326, -7.615], [8.716, 10.772, -5.448], [6.537, 9.228, -5.448], [8.716, 4.62, -5.448], [6.537, 3.076, -5.448], [4.358, 10.772, -5.448], [2.179, 9.228, -5.448], [4.358, 4.62, -5.448], [2.179, 3.076, -5.448], [8.716, 0.0, -3.269], [6.537, 7.684, -3.269], [8.716, 6.152, -3.269], [6.537, 1.532, -3.269], [4.358, 0.0, -3.269], [2.179, 7.684, -3.269], [4.358, 6.152, -3.269], [2.179, 1.532, -3.269], [8.716, 10.772, -1.09], [6.537, 9.228, -1.09], [8.716, 4.62, -1.09], [6.537, 3.076, -1.09], [4.358, 10.772, -1.09], [2.179, 9.228, -1.09], [4.358, 4.62, -1.09], [2.179, 3.076, -1.09], [8.716, 0.0, 1.09], [6.537, 7.684, 1.09], [8.716, 6.152, 1.09], [6.537, 1.532, 1.09], [4.358, 0.0, 1.09], [2.179, 7.684, 1.09], [4.358, 6.152, 1.09], [2.179, 1.532, 1.09], [8.716, 10.772, 3.269], [6.537, 9.228, 3.269], [8.716, 4.62, 3.269], [6.537, 3.076, 3.269], [4.358, 10.772, 3.269], [2.179, 9.228, 3.269], [4.358, 4.62, 3.269], [2.179, 3.076, 3.269], [8.716, 0.0, 5.448], [6.537, 7.684, 5.448], [8.716, 6.152, 5.448], [6.537, 1.532, 5.448], [4.358, 0.0, 5.448], [2.179, 7.684, 5.448], [4.358, 6.152, 5.448], [2.179, 1.532, 5.448], [6.577, 9.317, 7.551], [0.017, 10.843, 7.577], [6.605, 3.015, 7.628], [4.325, 10.739, 7.608], [0.002, 4.65, 7.649], [2.141, 3.034, 7.642], [4.378, 4.505, 7.69], [2.097, 9.192, 7.682], [2.114, 1.413, 9.781], [4.408, 12.27, 9.796], [6.654, 1.556, 9.862], [6.849, 8.178, 9.928], [8.676, 12.106, 9.983], [8.326, 5.862, 10.069], [1.717, 7.997, 10.117], [4.504, 5.008, 10.627], [4.34, 7.694, 10.755], [8.679, 9.868, 11.141], [6.946, 3.911, 11.247], [2.655, 3.299, 11.546], [4.588, 10.843, 11.874], [5.202, 8.89, 13.166], [1.307, 4.313, 13.189], [6.028, 12.138, 13.165], [3.675, 2.147, 13.284], [7.628, 6.642, 13.301], [2.824, 11.174, 13.35], [8.513, 9.879, 13.484], [6.857, 3.31, 13.525], [2.119, 7.621, 13.539], [0.469, 1.036, 13.579], [4.475, 5.501, 13.795], [6.95, 8.429, 14.866], [0.64, 5.998, 14.886], [5.453, 1.498, 14.844], [0.163, 3.093, 14.987], [4.77, 10.74, 14.915], [2.508, 0.823, 14.97], [7.672, 11.78, 14.869], [4.091, 7.679, 15.0], [1.944, 9.549, 14.942], [6.617, 5.286, 15.041], [2.957, 3.793, 14.973], [0.323, 8.129, 16.452], [5.106, 3.569, 16.484], [7.422, 1.377, 16.468], [2.707, 5.927, 16.468], [1.034, 11.426, 16.456], [5.875, 7.048, 16.774], [4.278, 0.309, 16.676], [6.656, 10.374, 16.588], [8.274, 4.778, 16.835], [1.88, 2.533, 16.786], [3.534, 9.29, 16.83], [7.344, 8.706, 18.215], [3.8, 7.142, 18.35], [1.023, 6.483, 18.211], [7.945, 11.821, 18.241], [4.963, 10.898, 18.283], [1.43, 9.577, 18.24], [8.515, 2.646, 18.284], [5.72, 1.782, 18.254], [2.187, 0.472, 18.196], [6.125, 4.932, 18.304], [3.38, 4.241, 18.182], [7.598, 6.585, 19.682], [4.441, 5.466, 20.09], [1.267, 4.334, 19.694], [8.444, 9.952, 20.031], [5.245, 8.834, 19.744], [2.072, 7.764, 20.082], [0.501, 0.996, 19.921], [6.132, 12.19, 20.035], [2.88, 11.072, 19.797], [6.807, 3.241, 20.028], [3.603, 2.065, 19.66], [6.976, 8.25, 21.45], [4.185, 7.574, 21.611], [0.591, 6.021, 21.427], [8.218, 11.834, 21.578], [4.617, 10.62, 21.492], [1.741, 9.858, 21.611], [8.872, 3.002, 21.557], [5.268, 1.746, 21.469], [2.383, 0.633, 21.533], [6.52, 5.348, 21.597], [3.028, 3.732, 21.431], [5.884, 7.012, 23.359], [2.698, 5.834, 22.958], [8.249, 4.765, 23.306], [6.678, 10.363, 23.034], [3.513, 9.265, 23.339], [0.334, 8.119, 22.958], [7.366, 1.407, 23.011], [4.267, 0.293, 23.136], [1.161, 11.514, 23.382], [5.051, 3.647, 23.0], [1.888, 2.516, 23.251], [7.367, 8.659, 24.737], [3.743, 7.121, 24.836], [0.985, 6.451, 24.71], [7.774, 11.846, 24.806], [4.965, 10.958, 24.779], [1.419, 9.345, 24.853], [8.523, 2.694, 24.779], [5.549, 1.773, 24.805], [2.568, 0.793, 24.859], [6.145, 4.895, 24.827], [3.347, 4.034, 24.786]]}, "structure_relaxed_in_r2scan": {"lattice_angstrom": [[8.716, 0.0, 0.0], [0.0, 12.304, 0.0], [-3.413, 1.206, 45.149]], "species": ["S", "S", "S", "S", "S", "S", "S", "S", "S", "S", "S", "Nb", "Nb", "Nb", "Nb", "Nb", "Nb", "Nb", "Nb", "Nb", "Nb", "Nb", "S", "S", "S", "S", "S", "S", "S", "S", "S", "S", "S", "Al", "Sb", "Sb", "Sb", "Sb", "Ga", "Ga", "Ga", "Ga", "Al", "Al", "Al", "Al", "Sb", "Sb", "Sb", "Sb", "Sb", "Sb", "Sb", "Sb", "Ga", "Ga", "Ga", "Ga", "Sb", "Al", "Sb", "Al", "Sb", "Al", "Sb", "Al", "Ga", "Sb", "Ga", "Sb", "Ga", "Sb", "Ga", "Sb", "Sb", "Al", "Sb", "Al", "Sb", "Al", "Sb", "Al", "Ga", "Sb", "Ga", "Sb", "Ga", "Sb", "Ga", "Sb", "Sb", "Al", "Sb", "Al", "Sb", "Al", "Sb", "Al", "Ga", "Sb", "Ga", "Sb", "Ga", "Sb", "Ga", "Sb", "Al", "Sb", "Al", "Sb", "Sb", "Al", "Sb", "Al", "Sb", "Ga", "Sb", "Sb", "Ga", "Ga", "Sb", "Sb", "Ga", "Al", "Al", "Al", "Al", "S", "S", "S", "S", "S", "S", "S", "S", "S", "S", "S", "Nb", "Nb", "Nb", "Nb", "Nb", "Nb", "Nb", "Nb", "Nb", "Nb", "Nb", "S", "S", "S", "S", "S", "S", "S", "S", "S", "S", "S", "Nb", "Nb", "Nb", "Nb", "Nb", "Nb", "Nb", "Nb", "Nb", "Nb", "Nb", "S", "S", "S", "S", "S", "S", "S", "S", "S", "S", "S", "Nb", "Nb", "Nb", "Nb", "Nb", "Nb", "Nb", "Nb", "Nb", "Nb", "Nb", "S", "S", "S", "S", "S", "S", "S", "S", "S", "S", "S", "Nb", "Nb", "Nb", "Nb", "Nb", "Nb", "Nb", "Nb", "Nb", "Nb", "Nb"], "cartesian_positions_angstrom": [[4.712, 3.168, -18.918], [-0.022, 7.693, -18.923], [6.345, 9.935, -18.868], [1.551, 2.06, -18.719], [2.318, 5.446, -18.929], [3.949, 12.152, -18.694], [0.807, 11.095, -18.668], [7.118, 0.974, -18.749], [3.171, 8.864, -18.623], [7.869, 4.295, -18.614], [5.528, 6.569, -18.609], [4.044, 4.822, -17.206], [6.414, 2.593, -17.046], [5.257, 8.699, -17.071], [2.753, 10.796, -16.989], [1.63, 7.237, -17.112], [5.869, 11.78, -17.037], [0.159, 0.599, -16.972], [8.115, 9.425, -17.123], [3.428, 1.789, -17.01], [7.646, 6.429, -17.073], [1.262, 4.034, -17.086], [3.76, 6.944, -15.808], [8.459, 2.533, -15.629], [7.744, 11.355, -15.515], [5.264, 1.27, -15.441], [1.39, 9.184, -15.66], [2.139, 0.305, -15.506], [6.115, 4.715, -15.727], [6.943, 8.068, -15.459], [0.606, 5.798, -15.452], [4.592, 10.341, -15.437], [2.957, 3.587, -15.352], [4.348, 5.237, -14.274], [2.23, 7.87, -12.239], [6.561, 1.726, -12.205], [2.186, 1.715, -12.206], [6.484, 7.779, -12.137], [4.31, 6.196, -11.938], [0.044, 6.621, -11.545], [4.376, 0.451, -11.455], [8.728, 0.447, -11.436], [2.188, 9.164, -9.905], [2.202, 3.06, -9.874], [6.535, 9.197, -9.874], [6.54, 3.072, -9.874], [8.735, 4.618, -9.797], [4.365, 4.627, -9.801], [4.356, 10.742, -9.766], [0.009, 10.732, -9.762], [2.178, 1.551, -7.64], [2.186, 7.698, -7.644], [6.543, 1.552, -7.647], [6.539, 7.692, -7.638], [4.359, 6.157, -7.633], [0.008, 6.164, -7.62], [0.003, 12.315, -7.609], [4.359, 12.319, -7.61], [8.716, 10.772, -5.448], [6.537, 9.228, -5.448], [8.716, 4.62, -5.448], [6.537, 3.076, -5.448], [4.358, 10.772, -5.448], [2.179, 9.228, -5.448], [4.358, 4.62, -5.448], [2.179, 3.076, -5.448], [8.716, 0.0, -3.269], [6.537, 7.684, -3.269], [8.716, 6.152, -3.269], [6.537, 1.532, -3.269], [4.358, 0.0, -3.269], [2.179, 7.684, -3.269], [4.358, 6.152, -3.269], [2.179, 1.532, -3.269], [8.716, 10.772, -1.09], [6.537, 9.228, -1.09], [8.716, 4.62, -1.09], [6.537, 3.076, -1.09], [4.358, 10.772, -1.09], [2.179, 9.228, -1.09], [4.358, 4.62, -1.09], [2.179, 3.076, -1.09], [8.716, 0.0, 1.09], [6.537, 7.684, 1.09], [8.716, 6.152, 1.09], [6.537, 1.532, 1.09], [4.358, 0.0, 1.09], [2.179, 7.684, 1.09], [4.358, 6.152, 1.09], [2.179, 1.532, 1.09], [8.716, 10.772, 3.269], [6.537, 9.228, 3.269], [8.716, 4.62, 3.269], [6.537, 3.076, 3.269], [4.358, 10.772, 3.269], [2.179, 9.228, 3.269], [4.358, 4.62, 3.269], [2.179, 3.076, 3.269], [8.716, 0.0, 5.448], [6.537, 7.684, 5.448], [8.716, 6.152, 5.448], [6.537, 1.532, 5.448], [4.358, 0.0, 5.448], [2.179, 7.684, 5.448], [4.358, 6.152, 5.448], [2.179, 1.532, 5.448], [6.565, 9.308, 7.556], [0.004, 10.85, 7.587], [6.625, 2.999, 7.631], [4.324, 10.762, 7.621], [0.012, 4.66, 7.652], [2.138, 3.008, 7.65], [4.382, 4.478, 7.677], [2.093, 9.206, 7.672], [2.136, 1.4, 9.806], [4.447, 12.268, 9.818], [6.669, 1.55, 9.879], [6.821, 8.184, 9.972], [8.692, 12.105, 9.993], [8.298, 5.841, 10.069], [1.636, 8.011, 10.124], [4.499, 4.952, 10.577], [4.271, 7.614, 10.67], [8.639, 9.904, 11.215], [6.943, 3.899, 11.249], [2.649, 3.294, 11.594], [4.664, 10.881, 11.932], [5.21, 8.927, 13.18], [1.314, 4.383, 13.191], [6.049, 12.214, 13.234], [3.698, 2.172, 13.301], [7.629, 6.713, 13.305], [2.81, 11.214, 13.288], [8.478, 9.93, 13.551], [6.867, 3.382, 13.537], [2.111, 7.704, 13.602], [0.497, 1.104, 13.474], [4.461, 5.536, 13.722], [6.916, 8.402, 14.922], [0.627, 6.069, 14.905], [5.517, 1.623, 14.891], [0.212, 3.06, 14.965], [4.702, 10.774, 14.903], [2.497, 0.794, 14.94], [7.792, 11.96, 14.869], [4.126, 7.64, 15.015], [1.927, 9.688, 14.949], [6.557, 5.4, 15.039], [2.969, 3.822, 14.967], [0.333, 8.172, 16.45], [5.076, 3.636, 16.476], [7.447, 1.459, 16.505], [2.697, 5.933, 16.494], [1.098, 11.499, 16.555], [5.887, 7.074, 16.815], [4.297, 0.353, 16.621], [6.674, 10.45, 16.567], [8.278, 4.824, 16.795], [1.887, 2.557, 16.756], [3.538, 9.304, 16.793], [7.371, 8.74, 18.218], [3.809, 7.217, 18.305], [0.998, 6.541, 18.226], [7.948, 11.891, 18.23], [4.893, 10.965, 18.262], [1.487, 9.578, 18.24], [8.529, 2.77, 18.232], [5.64, 1.827, 18.235], [2.366, 0.588, 18.208], [6.2, 4.952, 18.253], [3.385, 4.222, 18.229], [7.64, 6.654, 19.713], [4.487, 5.539, 20.041], [1.292, 4.405, 19.722], [8.468, 10.033, 19.995], [5.276, 8.912, 19.711], [2.091, 7.786, 20.078], [0.545, 1.076, 19.872], [6.121, 12.265, 19.944], [2.913, 11.131, 19.81], [6.828, 3.296, 20.002], [3.665, 2.142, 19.751], [7.0, 8.368, 21.473], [4.18, 7.653, 21.54], [0.63, 6.058, 21.474], [8.114, 11.961, 21.513], [4.697, 10.725, 21.508], [1.786, 9.849, 21.539], [8.849, 2.984, 21.515], [5.421, 1.737, 21.508], [2.413, 0.697, 21.509], [6.551, 5.361, 21.55], [3.05, 3.832, 21.469], [5.899, 7.069, 23.303], [2.728, 5.912, 22.953], [8.261, 4.786, 23.314], [6.713, 10.417, 23.03], [3.536, 9.301, 23.298], [0.344, 8.164, 22.985], [7.423, 1.442, 23.066], [4.27, 0.327, 23.152], [1.156, 11.552, 23.242], [5.077, 3.679, 22.999], [1.902, 2.563, 23.213], [7.351, 8.737, 24.768], [3.83, 7.185, 24.803], [1.016, 6.49, 24.72], [7.932, 11.911, 24.806], [5.008, 10.944, 24.799], [1.455, 9.488, 24.801], [8.641, 2.712, 24.781], [5.618, 1.84, 24.788], [2.425, 0.785, 24.819], [6.135, 4.991, 24.775], [3.33, 4.108, 24.749]]}}, {"contact_face": "(0001)", "contact_strains_percent": [1.7, -6.7], "area_angstrom2": 107.2, "formula": "Al25Ga24Nb60S72Sb46", "electron_barrier_eV": 0.77, "hole_barrier_eV": 0.08, "interface_energy_J_per_m2": 0.25, "rough_electron_barriers_at_the_semiconductors_upper_and_lower_faces_from_the_field_in_its_middle_eV": [0.49, 1.05], "k_mesh": [4, 2, 1], "largest_force_eV_per_angstrom": 0.111, "relaxation_settled": true, "thickest_mixed_layer_angstrom": 0.0, "contact_atoms": 132, "contact_atoms_over_3.6_angstrom_from_the_semiconductors": 113, "structure_from_the_learned_potential": {"lattice_angstrom": [[0.0, 6.152, 0.0], [-17.433, 0.0, 0.0], [4.482, -1.142, 46.301]], "species": ["Nb", "Nb", "Nb", "Nb", "Nb", "Nb", "Nb", "Nb", "Nb", "Nb", "Nb", "Nb", "S", "S", "S", "S", "S", "S", "S", "S", "S", "S", "S", "S", "Al", "Sb", "Sb", "Sb", "Sb", "Ga", "Ga", "Ga", "Ga", "Al", "Al", "Al", "Al", "Sb", "Sb", "Sb", "Sb", "Sb", "Sb", "Sb", "Ga", "Ga", "Ga", "Ga", "Sb", "Sb", "Al", "Sb", "Al", "Sb", "Al", "Sb", "Al", "Ga", "Sb", "Ga", "Sb", "Ga", "Sb", "Ga", "Sb", "Sb", "Al", "Sb", "Al", "Sb", "Al", "Sb", "Al", "Ga", "Sb", "Ga", "Sb", "Ga", "Sb", "Ga", "Sb", "Sb", "Al", "Sb", "Al", "Sb", "Al", "Sb", "Al", "Ga", "Sb", "Ga", "Sb", "Ga", "Sb", "Ga", "Sb", "Sb", "Al", "Al", "Sb", "Al", "Sb", "Sb", "Al", "Ga", "Ga", "Sb", "Sb", "Sb", "Sb", "Ga", "Ga", "Sb", "Al", "Sb", "Al", "Al", "Al", "S", "S", "S", "S", "S", "S", "S", "S", "S", "S", "S", "S", "Nb", "Nb", "Nb", "Nb", "Nb", "Nb", "Nb", "Nb", "Nb", "Nb", "Nb", "Nb", "S", "S", "S", "S", "S", "S", "S", "S", "S", "S", "S", "S", "Nb", "Nb", "Nb", "Nb", "Nb", "Nb", "Nb", "Nb", "Nb", "Nb", "Nb", "Nb", "S", "S", "S", "S", "S", "S", "S", "S", "S", "S", "S", "S", "Nb", "Nb", "Nb", "Nb", "Nb", "Nb", "Nb", "Nb", "Nb", "Nb", "Nb", "Nb", "S", "S", "S", "S", "S", "S", "S", "S", "S", "S", "S", "S", "Nb", "Nb", "Nb", "Nb", "Nb", "Nb", "Nb", "Nb", "Nb", "Nb", "Nb", "Nb", "S", "S", "S", "S", "S", "S", "S", "S", "S", "S", "S", "S"], "cartesian_positions_angstrom": [[-13.65, 5.372, -17.184], [-4.521, 0.756, -17.069], [-4.536, 3.851, -17.067], [-10.261, 0.756, -17.062], [-7.736, 2.302, -17.103], [-13.67, 2.31, -17.133], [-16.136, 3.851, -17.074], [-7.769, 5.362, -17.096], [-16.126, 0.764, -17.069], [-1.979, 2.304, -17.1], [-1.981, 5.375, -17.099], [-10.268, 3.852, -17.056], [-6.576, 0.754, -15.643], [-12.397, 0.784, -15.674], [-0.783, 0.766, -15.647], [-0.791, 3.84, -15.632], [-6.586, 3.836, -15.609], [-12.401, 3.821, -15.639], [-3.712, 2.308, -15.395], [-9.464, 2.305, -15.384], [-15.357, 2.312, -15.394], [-3.704, 5.379, -15.369], [-9.475, 5.382, -15.344], [-15.336, 5.378, -15.335], [-13.277, 5.384, -14.17], [-6.524, 1.728, -12.294], [-2.165, 1.713, -12.279], [-10.936, 1.704, -12.205], [-15.221, 1.697, -12.121], [-13.064, 0.1, -11.831], [-8.727, 0.474, -11.53], [-4.356, 0.453, -11.518], [-0.004, 0.468, -11.461], [-6.54, 3.043, -9.945], [-2.178, 3.04, -9.942], [-10.906, 3.033, -9.906], [-15.226, 3.06, -9.849], [-8.717, 4.604, -9.809], [-4.357, 4.601, -9.793], [-17.43, 4.591, -9.771], [-13.059, 4.611, -9.768], [-6.534, 1.574, -7.666], [-2.183, 1.574, -7.663], [-10.878, 1.564, -7.646], [-8.706, 6.158, -7.635], [-4.36, 6.168, -7.627], [-13.06, 6.171, -7.626], [-0.014, 6.166, -7.619], [-15.256, 1.547, -7.626], [-13.075, 4.62, -5.448], [-15.254, 3.076, -5.448], [-8.716, 4.62, -5.448], [-10.896, 3.076, -5.448], [-4.358, 4.62, -5.448], [-6.537, 3.076, -5.448], [0.0, 4.62, -5.448], [-2.179, 3.076, -5.448], [-13.075, 0.0, -3.269], [-15.254, 1.532, -3.269], [-8.716, 0.0, -3.269], [-10.896, 1.532, -3.269], [-4.358, 0.0, -3.269], [-6.537, 1.532, -3.269], [0.0, 0.0, -3.269], [-2.179, 1.532, -3.269], [-13.075, 4.62, -1.09], [-15.254, 3.076, -1.09], [-8.716, 4.62, -1.09], [-10.896, 3.076, -1.09], [-4.358, 4.62, -1.09], [-6.537, 3.076, -1.09], [0.0, 4.62, -1.09], [-2.179, 3.076, -1.09], [-13.075, 0.0, 1.09], [-15.254, 1.532, 1.09], [-8.716, 0.0, 1.09], [-10.896, 1.532, 1.09], [-4.358, 0.0, 1.09], [-6.537, 1.532, 1.09], [0.0, 0.0, 1.09], [-2.179, 1.532, 1.09], [-13.075, 4.62, 3.269], [-15.254, 3.076, 3.269], [-8.716, 4.62, 3.269], [-10.896, 3.076, 3.269], [-4.358, 4.62, 3.269], [-6.537, 3.076, 3.269], [0.0, 4.62, 3.269], [-2.179, 3.076, 3.269], [-13.075, 0.0, 5.448], [-15.254, 1.532, 5.448], [-8.716, 0.0, 5.448], [-10.896, 1.532, 5.448], [-4.358, 0.0, 5.448], [-6.537, 1.532, 5.448], [0.0, 0.0, 5.448], [-2.179, 1.532, 5.448], [-13.122, 4.425, 7.452], [-10.836, 3.077, 7.567], [-2.128, 3.144, 7.581], [-17.37, 4.622, 7.622], [-6.582, 3.148, 7.659], [-4.342, 4.702, 7.698], [-8.74, 4.724, 7.729], [-15.31, 2.883, 7.764], [-12.982, 5.914, 9.577], [-4.33, 0.485, 9.652], [-10.938, 1.47, 9.673], [-1.969, 1.782, 9.85], [-6.675, 1.675, 9.946], [-15.298, 1.103, 9.973], [-0.241, 5.839, 10.01], [-8.748, 5.965, 10.214], [-12.148, 3.754, 11.104], [-1.543, 4.089, 11.337], [-4.118, 4.822, 11.506], [-14.244, 2.26, 12.131], [-9.712, 4.473, 12.2], [-5.833, 2.819, 12.263], [-7.023, 1.161, 13.625], [-1.2, 1.099, 13.609], [-7.097, 4.252, 13.628], [-12.862, 1.205, 13.676], [-1.216, 4.166, 13.652], [-9.959, 2.753, 13.906], [-12.901, 4.292, 13.798], [-15.692, 2.73, 13.923], [-15.746, 5.797, 13.994], [-4.136, 5.701, 13.974], [-4.166, 2.62, 13.986], [-10.008, 5.821, 14.038], [-0.444, 2.625, 15.334], [-8.69, 1.238, 15.428], [-0.414, 5.743, 15.347], [-6.255, 5.774, 15.352], [-2.861, 1.089, 15.406], [-12.065, 2.722, 15.414], [-2.894, 4.193, 15.436], [-14.535, 1.17, 15.503], [-12.115, 5.824, 15.45], [-8.716, 4.222, 15.493], [-6.284, 2.698, 15.421], [-14.575, 4.28, 15.514], [-10.796, 4.266, 17.06], [-10.772, 1.19, 17.062], [-13.717, 5.794, 17.383], [-16.643, 4.202, 17.078], [-13.704, 2.712, 17.367], [-16.627, 1.135, 17.06], [-2.08, 5.736, 17.297], [-4.984, 4.236, 17.037], [-2.079, 2.651, 17.291], [-4.982, 1.146, 17.028], [-7.887, 5.805, 17.314], [-7.9, 2.71, 17.348], [-11.604, 5.8, 18.858], [-11.603, 2.718, 18.853], [-14.98, 1.17, 18.946], [-0.02, 5.756, 18.849], [-14.985, 4.236, 18.942], [-0.021, 2.675, 18.85], [-3.33, 1.134, 18.91], [-5.802, 5.771, 18.831], [-3.328, 4.21, 18.91], [-5.796, 2.69, 18.835], [-9.14, 1.166, 18.951], [-9.14, 4.267, 18.941], [-12.883, 4.251, 20.471], [-12.881, 1.176, 20.473], [-15.816, 5.777, 20.724], [-1.275, 4.219, 20.479], [-15.819, 2.702, 20.727], [-1.276, 1.142, 20.48], [-4.166, 5.752, 20.694], [-7.051, 4.232, 20.471], [-4.164, 2.677, 20.696], [-7.047, 1.157, 20.475], [-9.98, 5.784, 20.739], [-9.977, 2.712, 20.732], [-12.013, 5.784, 22.297], [-12.011, 2.709, 22.295], [-14.599, 1.164, 22.323], [-0.404, 5.762, 22.292], [-14.598, 4.241, 22.325], [-0.406, 2.684, 22.293], [-3.001, 1.142, 22.335], [-6.165, 5.771, 22.296], [-3.001, 4.22, 22.337], [-6.164, 2.698, 22.298], [-8.757, 1.166, 22.331], [-8.756, 4.24, 22.332], [-10.814, 4.243, 23.992], [-10.812, 1.166, 23.991], [-13.735, 5.778, 24.022], [-16.64, 4.226, 23.972], [-13.734, 2.7, 24.02], [-16.638, 1.15, 23.978], [-2.106, 5.762, 24.032], [-5.013, 4.233, 24.019], [-2.107, 2.684, 24.032], [-5.013, 1.157, 24.017], [-7.886, 5.777, 24.031], [-7.887, 2.702, 24.032], [-12.002, 5.777, 25.726], [-12.005, 2.706, 25.726], [-14.625, 1.162, 25.736], [-0.346, 5.764, 25.731], [-14.628, 4.237, 25.734], [-0.347, 2.696, 25.732], [-2.982, 1.149, 25.745], [-6.167, 5.779, 25.77], [-2.984, 4.227, 25.742], [-6.17, 2.695, 25.77], [-8.765, 1.161, 25.733], [-8.774, 4.24, 25.728], [-12.872, 4.24, 27.491], [-12.866, 1.163, 27.499], [-15.783, 5.773, 27.356], [-1.233, 4.23, 27.496], [-15.786, 2.699, 27.358], [-1.224, 1.154, 27.49], [-4.145, 5.765, 27.357], [-7.057, 4.234, 27.547], [-4.149, 2.69, 27.356], [-7.054, 1.16, 27.558], [-9.992, 5.78, 27.316], [-9.995, 2.694, 27.312]]}, "structure_relaxed_in_r2scan": {"lattice_angstrom": [[0.0, 6.152, 0.0], [-17.433, 0.0, 0.0], [4.331, -1.044, 46.359]], "species": ["Nb", "Nb", "Nb", "Nb", "Nb", "Nb", "Nb", "Nb", "Nb", "Nb", "Nb", "Nb", "S", "S", "S", "S", "S", "S", "S", "S", "S", "S", "S", "S", "Al", "Sb", "Sb", "Sb", "Sb", "Ga", "Ga", "Ga", "Ga", "Al", "Al", "Al", "Al", "Sb", "Sb", "Sb", "Sb", "Sb", "Sb", "Sb", "Ga", "Ga", "Ga", "Ga", "Sb", "Sb", "Al", "Sb", "Al", "Sb", "Al", "Sb", "Al", "Ga", "Sb", "Ga", "Sb", "Ga", "Sb", "Ga", "Sb", "Sb", "Al", "Sb", "Al", "Sb", "Al", "Sb", "Al", "Ga", "Sb", "Ga", "Sb", "Ga", "Sb", "Ga", "Sb", "Sb", "Al", "Sb", "Al", "Sb", "Al", "Sb", "Al", "Ga", "Sb", "Ga", "Sb", "Ga", "Sb", "Ga", "Sb", "Sb", "Al", "Al", "Sb", "Al", "Sb", "Sb", "Al", "Ga", "Ga", "Sb", "Sb", "Sb", "Sb", "Ga", "Ga", "Sb", "Al", "Sb", "Al", "Al", "Al", "S", "S", "S", "S", "S", "S", "S", "S", "S", "S", "S", "S", "Nb", "Nb", "Nb", "Nb", "Nb", "Nb", "Nb", "Nb", "Nb", "Nb", "Nb", "Nb", "S", "S", "S", "S", "S", "S", "S", "S", "S", "S", "S", "S", "Nb", "Nb", "Nb", "Nb", "Nb", "Nb", "Nb", "Nb", "Nb", "Nb", "Nb", "Nb", "S", "S", "S", "S", "S", "S", "S", "S", "S", "S", "S", "S", "Nb", "Nb", "Nb", "Nb", "Nb", "Nb", "Nb", "Nb", "Nb", "Nb", "Nb", "Nb", "S", "S", "S", "S", "S", "S", "S", "S", "S", "S", "S", "S", "Nb", "Nb", "Nb", "Nb", "Nb", "Nb", "Nb", "Nb", "Nb", "Nb", "Nb", "Nb", "S", "S", "S", "S", "S", "S", "S", "S", "S", "S", "S", "S"], "cartesian_positions_angstrom": [[-13.454, 5.272, -17.266], [-4.48, 0.657, -17.239], [-4.488, 3.734, -17.237], [-10.171, 0.655, -17.21], [-7.532, 2.197, -17.205], [-13.457, 2.211, -17.218], [-16.111, 3.736, -17.222], [-7.563, 5.268, -17.203], [-16.109, 0.671, -17.225], [-1.774, 2.197, -17.211], [-1.769, 5.273, -17.219], [-10.176, 3.742, -17.205], [-6.399, 0.652, -15.693], [-12.226, 0.674, -15.735], [-0.616, 0.662, -15.691], [-0.62, 3.735, -15.686], [-6.402, 3.734, -15.678], [-12.229, 3.73, -15.704], [-3.541, 2.197, -15.581], [-9.282, 2.198, -15.536], [-15.174, 2.204, -15.568], [-3.533, 5.272, -15.573], [-9.294, 5.277, -15.51], [-15.165, 5.276, -15.499], [-13.162, 5.277, -14.187], [-6.539, 1.735, -12.23], [-2.175, 1.726, -12.227], [-10.934, 1.709, -12.223], [-15.226, 1.681, -12.147], [-13.061, 0.103, -11.852], [-8.737, 0.477, -11.495], [-4.362, 0.473, -11.46], [-0.002, 0.463, -11.461], [-6.55, 3.062, -9.892], [-2.179, 3.058, -9.892], [-10.914, 3.026, -9.895], [-15.229, 3.043, -9.856], [-8.733, 4.604, -9.794], [-4.363, 4.605, -9.772], [-17.425, 4.591, -9.772], [-13.068, 4.605, -9.787], [-6.542, 1.558, -7.65], [-2.18, 1.56, -7.647], [-10.894, 1.552, -7.64], [-8.72, 6.163, -7.619], [-4.361, 6.174, -7.607], [-13.065, 6.154, -7.63], [-0.004, 6.166, -7.613], [-15.25, 1.54, -7.628], [-13.075, 4.62, -5.448], [-15.254, 3.076, -5.448], [-8.716, 4.62, -5.448], [-10.896, 3.076, -5.448], [-4.358, 4.62, -5.448], [-6.537, 3.076, -5.448], [0.0, 4.62, -5.448], [-2.179, 3.076, -5.448], [-13.075, 0.0, -3.269], [-15.254, 1.532, -3.269], [-8.716, 0.0, -3.269], [-10.896, 1.532, -3.269], [-4.358, 0.0, -3.269], [-6.537, 1.532, -3.269], [0.0, 0.0, -3.269], [-2.179, 1.532, -3.269], [-13.075, 4.62, -1.09], [-15.254, 3.076, -1.09], [-8.716, 4.62, -1.09], [-10.896, 3.076, -1.09], [-4.358, 4.62, -1.09], [-6.537, 3.076, -1.09], [0.0, 4.62, -1.09], [-2.179, 3.076, -1.09], [-13.075, 0.0, 1.09], [-15.254, 1.532, 1.09], [-8.716, 0.0, 1.09], [-10.896, 1.532, 1.09], [-4.358, 0.0, 1.09], [-6.537, 1.532, 1.09], [0.0, 0.0, 1.09], [-2.179, 1.532, 1.09], [-13.075, 4.62, 3.269], [-15.254, 3.076, 3.269], [-8.716, 4.62, 3.269], [-10.896, 3.076, 3.269], [-4.358, 4.62, 3.269], [-6.537, 3.076, 3.269], [0.0, 4.62, 3.269], [-2.179, 3.076, 3.269], [-13.075, 0.0, 5.448], [-15.254, 1.532, 5.448], [-8.716, 0.0, 5.448], [-10.896, 1.532, 5.448], [-4.358, 0.0, 5.448], [-6.537, 1.532, 5.448], [0.0, 0.0, 5.448], [-2.179, 1.532, 5.448], [-13.106, 4.44, 7.446], [-10.832, 3.059, 7.575], [-2.126, 3.132, 7.583], [-17.373, 4.624, 7.614], [-6.573, 3.144, 7.671], [-4.336, 4.705, 7.691], [-8.735, 4.722, 7.728], [-15.296, 2.894, 7.748], [-12.983, 5.891, 9.596], [-4.324, 0.474, 9.657], [-10.948, 1.48, 9.714], [-1.96, 1.769, 9.863], [-6.669, 1.664, 9.97], [-15.292, 1.101, 9.95], [-0.22, 5.826, 10.006], [-8.746, 5.948, 10.203], [-12.165, 3.757, 11.133], [-1.52, 4.071, 11.341], [-4.118, 4.77, 11.477], [-14.228, 2.23, 12.111], [-9.746, 4.504, 12.206], [-5.834, 2.784, 12.31], [-7.019, 1.119, 13.639], [-1.187, 1.086, 13.649], [-7.085, 4.246, 13.628], [-12.878, 1.218, 13.717], [-1.2, 4.152, 13.682], [-9.957, 2.782, 13.934], [-12.924, 4.337, 13.856], [-15.701, 2.708, 13.862], [-15.724, 5.766, 13.901], [-4.138, 5.676, 13.943], [-4.163, 2.588, 13.997], [-10.003, 5.85, 14.045], [-0.333, 2.604, 15.368], [-8.676, 1.266, 15.448], [-0.269, 5.722, 15.367], [-6.225, 5.748, 15.382], [-2.848, 1.06, 15.382], [-12.054, 2.751, 15.452], [-2.886, 4.193, 15.411], [-14.615, 1.14, 15.477], [-12.093, 5.846, 15.514], [-8.706, 4.279, 15.509], [-6.294, 2.665, 15.427], [-14.659, 4.229, 15.511], [-10.796, 4.28, 17.08], [-10.774, 1.207, 17.083], [-13.731, 5.776, 17.352], [-16.657, 4.191, 17.122], [-13.709, 2.686, 17.332], [-16.633, 1.116, 17.103], [-2.075, 5.727, 17.253], [-4.982, 4.22, 17.042], [-2.078, 2.643, 17.246], [-4.982, 1.138, 17.037], [-7.874, 5.823, 17.3], [-7.889, 2.736, 17.317], [-11.687, 5.806, 18.901], [-11.682, 2.738, 18.898], [-14.943, 1.162, 18.909], [-0.13, 5.742, 18.896], [-14.939, 4.217, 18.893], [-0.125, 2.654, 18.903], [-3.251, 1.117, 18.87], [-5.85, 5.76, 18.89], [-3.24, 4.198, 18.872], [-5.857, 2.684, 18.892], [-9.089, 1.187, 18.901], [-9.087, 4.277, 18.899], [-12.882, 4.253, 20.514], [-12.88, 1.179, 20.515], [-15.795, 5.766, 20.669], [-1.263, 4.207, 20.527], [-15.799, 2.691, 20.682], [-1.268, 1.131, 20.533], [-4.142, 5.744, 20.658], [-7.05, 4.229, 20.499], [-4.146, 2.668, 20.658], [-7.048, 1.151, 20.499], [-9.976, 5.796, 20.685], [-9.971, 2.721, 20.676], [-11.954, 5.783, 22.301], [-11.947, 2.707, 22.304], [-14.664, 1.154, 22.311], [-0.317, 5.751, 22.309], [-14.67, 4.235, 22.31], [-0.322, 2.677, 22.309], [-3.034, 1.138, 22.329], [-6.107, 5.767, 22.294], [-3.036, 4.214, 22.324], [-6.111, 2.698, 22.293], [-8.813, 1.174, 22.304], [-8.829, 4.25, 22.306], [-10.792, 4.241, 23.988], [-10.789, 1.166, 23.971], [-13.72, 5.769, 24.009], [-16.615, 4.219, 23.973], [-13.722, 2.692, 24.003], [-16.618, 1.144, 23.967], [-2.095, 5.757, 24.012], [-4.997, 4.23, 23.984], [-2.095, 2.68, 24.015], [-5.001, 1.153, 23.983], [-7.884, 5.783, 23.999], [-7.884, 2.705, 24.002], [-11.899, 5.786, 25.683], [-11.902, 2.695, 25.678], [-14.679, 1.155, 25.733], [-0.239, 5.761, 25.699], [-14.663, 4.23, 25.734], [-0.235, 2.684, 25.698], [-3.035, 1.147, 25.73], [-6.081, 5.768, 25.694], [-3.031, 4.221, 25.727], [-6.076, 2.69, 25.696], [-8.813, 1.163, 25.742], [-8.809, 4.241, 25.727], [-12.867, 4.236, 27.413], [-12.873, 1.161, 27.43], [-15.774, 5.766, 27.344], [-1.25, 4.223, 27.407], [-15.776, 2.693, 27.346], [-1.244, 1.148, 27.406], [-4.146, 5.763, 27.334], [-7.048, 4.23, 27.468], [-4.148, 2.684, 27.336], [-7.046, 1.155, 27.471], [-9.972, 5.779, 27.315], [-9.976, 2.698, 27.308]]}}], "notes_on_the_results": {"notes": ["at hole barriers under −0.03 eV the Fermi level is inside r²SCAN's own valence band, whose holes may hold the barrier up", "a negative interface energy may mean that the two crystals gain by reacting, or may come from where a free chemical potential was put in its range. The barrier is that of the arrangements found, and another search could give a different one", "the search could add or remove atoms at the chemical potentials given, as if from a reservoir, and the interface energy includes what that gained; had the two crystals been their only source, with pure elements left over or the alloy's proportions shifted, the same cells would give 1.06 J/m², or less if those elements reacted in turn"]}, "run_times": ["structure search with the learned potential PET-MAD, 2 runs (215 to 227 atoms): 987 to 1,068 s each on 16 vCPUs (AMD EPYC).", "r²SCAN relaxation in our DFT code, 2 runs (215 to 227 atoms): 446 to 751 s each on 60 vCPUs (AMD EPYC).", "r²SCAN single point in our DFT code (215 atoms): 432 s on 60 vCPUs (Intel Xeon).", "r²SCAN single point in our DFT code (227 atoms): 159 s on 60 vCPUs (Intel Xeon)."]}